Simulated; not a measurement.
{"title": "Self-diffusion of Ti in TiN, by Ti vacancies", "series": ["Guests in TiN, on the Ti site"], "method": "Plane-wave PAW DFT in our DFT code, in a neutral periodic cell of the ideal crystal, of fixed size, at 0 K, with no zero-point energy or spin–orbit coupling. The learned potential PET-OMat-S 1.0 proposed starting structures, and gives none of the values. r²SCAN relaxed them with quicker settings: a 2×2×2 k-mesh, a smearing of 0.2 eV, coarser grids, larger cores for a host's late metals, and plane waves that fade out around 390 eV. r²SCAN's energies are single points at those structures, on a 6×6×6 mesh (interpolated from a coarser one) with that cutoff at 510 eV and a search for lower electronic and magnetic states, and are extrapolated from a smearing of 0.1 eV to none. PBEsol, RPBE and optB86b-vdW gave single points on the coarse mesh, with spin only where r²SCAN has moments and with those structures stretched to each one's own lattice, and take r²SCAN's correction for the mesh. HSE06 did likewise at r²SCAN's lattice, for r²SCAN's lowest form and highest saddle alone, though a hybrid on so coarse a mesh is unreliable in a conductor.", "search": "The potential found 3 forms and tried 24 paths between them. r²SCAN then made 4 relaxations, screened the saddles that could matter by single points, and made 2 climbing-image elastic bands, from bent starts. No saddle's vibrations were calculated. The search allows one vacancy, within 5.4 Å of the guest, and at most one host atom on a wrong site, so it leaves out clusters of vacancies. This is diffusion through the perfect lattice, while in a real film grain boundaries are often much faster.", "definitions": "The guest is one marked atom of the host's. The migration barrier is the highest saddle of the lowest path found on which the guest can travel without end, over the defect's lowest form. The activation energy also has the cost of making the vacancy. A removed host atom goes to a reservoir at either of two limits. Each is where the host meets that pure element (hexagonal close-packed Ti; N₂ gas) or, if that comes first, where the other element's vacancies cost nothing. Each method has its own limits, which are named as in r²SCAN. These are outer bounds, which ignore antisites, the host's other compounds and any that the guest would form. A relaxation volume is by how much the defect would swell a free crystal, and directions are on the conventional cell's three axes.", "known_errors": "Against measurements, the main method's activation energies with equilibrium vacancies, taken at a pure element's chemical potential or midway between the two and not at these records' narrower limits, were 51% off on average (2.25 eV, and at worst 101% too high, for Mo in MoSi₂) for 10 cases in TiC, ZrC, NbC, NiAl, MoSi₂, TiSi₂, CoSi₂ and TiN, and 9 were too high. That misses our mark for the values. The other functionals erred alike. The cell's size and the search's limits explain a part. The rest, which wasn't tested, is probably that real samples are off stoichiometry, and diffuse by clusters of defects or along boundaries. So diffusion in a real film may be many decades faster. The barrier wasn't checked apart from the other terms. In tests, a final mesh 1.6 times as dense moved 9 barriers by 0.01 eV on average (0.4% of their size, and 0.03 eV at most), and 21 vacancies' formation energies by 0.03 eV on average (1.4% of their size, and 0.13 eV at most). Cells of twice the size moved 14 barriers by 0.09 eV on average (3.0% of their size, and 0.39 eV at most), and 12 vacancies' formation energies by 0.07 eV on average (2.3% of their size, and 0.29 eV at most). VASP in our DFT code's place moved 7 barriers by 0.01 eV on average (0.3% of their size, and 0.02 eV at most), and 4 vacancies' formation energies by 0.01 eV on average (0.3% of their size, and 0.02 eV at most). The search can miss a lower path or form. Of 53 routes that a test searched again, twice as hard and with other potentials, 4 ended with a saddle or a resting form over 0.1 eV lower, and 2 with one that much higher, by up to 23% of the barrier. ", "host": {"name": "TiN", "structure": "rock salt", "space_group": "Fm-3m (225)", "r²SCAN lattice constants, Å": [4.232, 4.232, 4.232], "r²SCAN bulk modulus, GPa": 296, "supercell": "128 sites, at least 11.97 Å from their images", "formation energy, eV per atom": {"r²SCAN": -1.95, "PBEsol": -1.93, "RPBE": -1.52, "optB86b-vdW": -1.94}, "r²SCAN mean Bader charges, e": {"Ti": 1.83, "N": -1.83}, "r²SCAN chemical potentials, in eV from the pure elements'": {"Ti-rich (where N vacancies cost nothing)": {"Ti": -0.89, "N": -3.01}, "N-rich (where Ti vacancies cost nothing)": {"Ti": -3.11, "N": -0.8}}}, "values": {"migration barrier, eV": {"r²SCAN": 3.86, "PBEsol": 4.0, "RPBE": 3.53, "optB86b-vdW": 3.87, "HSE06": 3.76}, "vacancy's formation energy, eV": {"against pure Ti": {"r²SCAN": 3.11, "PBEsol": 3.63, "RPBE": 2.75, "optB86b-vdW": 3.46}, "Ti-rich (where N vacancies cost nothing)": {"r²SCAN": 2.22, "PBEsol": 2.54, "RPBE": 1.76, "optB86b-vdW": 2.52}, "N-rich (where Ti vacancies cost nothing)": {"r²SCAN": 0.0, "PBEsol": 0.0, "RPBE": 0.0, "optB86b-vdW": 0.0}}, "activation energy with equilibrium vacancies, eV": {"Ti-rich (where N vacancies cost nothing)": {"r²SCAN": 6.07, "PBEsol": 6.54, "RPBE": 5.29, "optB86b-vdW": 6.39}, "N-rich (where Ti vacancies cost nothing)": {"r²SCAN": 3.86, "PBEsol": 4.0, "RPBE": 3.53, "optB86b-vdW": 3.87}}, "directions": "That barrier is for travel in all three dimensions.", "agreement": "r²SCAN, PBEsol, RPBE and optB86b-vdW put the migration barrier from 3.53 to 4.00 eV, a spread of 12% of r²SCAN's value."}, "rates": {"about": "Each is log₁₀ of a rate in s⁻¹, as ν exp(−E/kT) with that functional's energy. ν is 7 THz, the frequency in a sine-shaped well of the limiting hop's r²SCAN height, length and mass. That leaves out the entropy and the number of equivalent hops, which can add two or more decades, and an error of 0.1 eV is 0.75 decades at 400 °C.", "one vacancy's passages over the highest saddle": {"100 °C": {"r²SCAN": -39.3, "PBEsol": -41.2, "RPBE": -34.8, "optB86b-vdW": -39.5}, "400 °C": {"r²SCAN": -16.1, "PBEsol": -17.1, "RPBE": -13.6, "optB86b-vdW": -16.2}, "800 °C": {"r²SCAN": -5.3, "PBEsol": -5.9, "RPBE": -3.7, "optB86b-vdW": -5.3}}}, "the lowest form, in r²SCAN": {"form": "The guest is on a site of Ti, 0.01 Å from its centre. Empty site: Ti (5.2 Å from the guest).", "guest's nearest atoms' distances, Å": {"N": [2.11, 2.11, 2.12, 2.12, 2.12, 2.12]}, "guest's Bader charge, e": 1.84, "guest's Bader volume, Å³": 7.7, "guest's moment, μB": 0.0, "relaxation volume, Å³": -3.1, "atoms around the guest (x y z from it, Å)": "N 2.11 0.00 0.01; N 0.00 2.11 0.01; N 0.00 0.00 2.12; N -0.01 -0.01 -2.12; N 0.00 -2.12 0.00; N -2.12 0.00 0.00; Ti 2.11 2.11 -0.05; Ti 0.00 2.11 -2.12; Ti 2.11 0.00 -2.12; Ti 2.11 -2.12 0.00; Ti -2.12 2.11 0.00; Ti -2.12 0.00 2.12; Ti 0.00 -2.12 2.12; Ti -2.12 -2.12 0.00; Ti -2.12 0.00 -2.12; Ti 0.00 -2.12 -2.12; Ti 0.05 2.11 2.17; Ti 2.11 0.05 2.17"}, "the highest saddle, in r²SCAN": {"on a hop in which": "an atom of Ti moves 2.84 Å", "that atom's nearest atoms' distances, Å": {"N": [1.86, 1.86, 2.12, 2.12]}, "guest's nearest atoms' distances, Å": {"N": [2.05, 2.08, 2.12, 2.12, 2.16, 2.17]}, "guest's Bader charge, e": 1.87, "guest's Bader volume, Å³": 7.7, "guest's moment, μB": 0.0, "relaxation volume, Å³": 3.3, "atoms around the guest (x y z from it, Å)": "N -0.01 2.05 -0.12; N -0.01 -0.06 2.08; N 2.12 -0.05 -0.05; N -2.12 -0.07 -0.06; N 0.01 -0.06 -2.16; N 0.00 -2.17 -0.04; Ti -2.08 2.04 -0.11; Ti 2.07 2.05 0.00; Ti 2.07 -0.01 2.07; Ti -2.10 -0.07 2.07; Ti 0.00 2.05 -2.21; Ti 0.00 -2.20 2.07; Ti 2.12 -2.16 -0.05; Ti -2.10 -0.07 -2.18; Ti -2.11 -2.18 -0.06; Ti 2.12 -0.04 -2.17; Ti 0.01 -2.16 -2.15"}, "path": {"about": "Energies here are r²SCAN's with the quicker settings, over form A, which is the lowest with the final ones. These hops can be repeated without end, and each round advances the guest by 1.5 Å along [1 -1 0] on average.", "forms": {"A": {"energy, eV": 0.0, "form": "The guest is on a site of Ti, 0.01 Å from its centre. Empty site: Ti (5.2 Å from the guest)."}, "B": {"energy, eV": 0.0, "form": "The guest is on a site of Ti, 0.08 Å from its centre. Empty site: Ti (2.9 Å from the guest)."}}, "hops": [{"from": "A", "to": "B", "in which": "an atom of Ti moves 2.84 Å", "top, eV": 3.89}, {"from": "B", "to": "B", "in which": "the guest moves 2.84 Å", "top, eV": 3.9}, {"from": "B", "to": "A", "in which": "an atom of Ti moves 2.84 Å", "top, eV": 3.89}]}, "run_times": ["r²SCAN relaxation of the perfect supercell, in our DFT code (128 atoms): 56 s on 16 vCPUs (AMD EPYC).", "r²SCAN single points at the full cutoff, on the fine mesh with a search for lower electronic states, and on the coarse mesh, in our DFT code, 5 runs (127 to 128 atoms): 344 to 697 s each on 32 vCPUs (AMD EPYC).", "single points in PBEsol, RPBE, optB86b-vdW, in our DFT code, 3 runs (127 to 128 atoms): 116 to 373 s each on 8 vCPUs (AMD EPYC).", "relaxations of a reference crystal or molecule in each functional, in our DFT code, 6 runs (2 atoms): 6 to 13 s each on 8 vCPUs (AMD EPYC).", "a search for forms and paths with the learned potential PET-OMat-S 1.0, which only proposes structures (127 atoms): 181 s on 8 vCPUs (AMD EPYC).", "a stretch of the search for the lowest path, which is many r²SCAN relaxations and elastic bands, in our DFT code (127 atoms): 903 s on 16 vCPUs (AMD EPYC).", "single points in HSE06, in our DFT code (127 atoms): 50 s on one H200.", "a search for single sites' forms with the learned potential PET-OMat-S 1.0, which only proposes structures (127 atoms): 436 s on 4 vCPUs (AMD EPYC).", "r²SCAN relaxations of one site, in our DFT code (127 atoms): 64 s on 8 vCPUs (AMD EPYC)."]}